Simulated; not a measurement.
{"formula": "Mg3Rh4Ge", "space_group": "R-3m", "property": "relaxed structure and formation energy", "method": {"name": "r²SCAN", "program": "dft", "known_error": "On alloys and other crystals with few anions or none in our tests, it missed measured formation enthalpies by 0.05 eV per atom and volumes by 1.5% on average. Its competing phases and elements may have used any of our builds. Put on one zero, their energies agreed within 0.13 meV per atom in nine of ten, but about one magnetic run in fifty ended in another state."}, "notes": ["A learned potential took the relaxation's first steps, and DFT finished it. No distortion of lower symmetry was looked for, except any that an order of spins or orbitals brings, so the crystal may be unstable against one.", "The hull is built from a list of measured and predicted phases of these elements, in the same method. Most of those were relaxed by a learned potential and then loosely by DFT, which in a few left the potential's cell as it was.", "In our tests the cohesive energies of 22 transition metals missed by 0.4 eV per atom on average, and a compound carries its elements' errors in proportion.", "The states at the Fermi level are averaged over about 0.1 eV.", "A label such as Mg1 counts that element's sites, in the structure's order.", "The formation energy is relative to hcp Mg, fcc Rh and diamond Ge."], "structure": {"cell": {"a": 4.327, "c": 21.094}, "sites": [["Mg", "3a", 0, 0, 0], ["Mg", "6c", 0, 0, 0.253], ["Rh", "6c", 0, 0, 0.1292], ["Rh", "6c", 0, 0, 0.3802], ["Ge", "3b", 0, 0, 0.5]], "relaxed_in": "r²SCAN", "before_relaxation": {"source": "a guess, made by putting other elements into another crystal's structure, and relaxing or resizing it with learned potentials", "space_group": "R-3m", "cell": {"a": 4.326, "c": 21.101}, "sites": [["Mg", "3a", 0, 0, 0], ["Mg", "6c", 0, 0, 0.2533], ["Rh", "6c", 0, 0, 0.1293], ["Rh", "6c", 0, 0, 0.3803], ["Ge", "3b", 0, 0, 0.5]]}}, "values": {"formation_energy_eV_per_atom": -0.626, "energy_above_hull_meV_per_atom": 0, "cohesive_energy_eV_per_atom": 4.47, "band_gap_eV": 0.0, "states_at_fermi_level_per_eV_per_atom": 0.29, "unenhanced_sommerfeld_coefficient_mJ_per_K2_per_mol_of_atoms": 0.69, "density_g_per_cm3": 8.12, "volume_Å3_per_atom": 14.25, "magnetic_order": "none", "dimensions_of_bonding": 3, "is_polar": false, "nearest_neighbours_Å": {"Rh–Ge": 2.53, "Mg–Rh": 2.6}, "neighbours": {"Mg1": "8 Rh (6 at 2.69 and 2 at 2.73 Å) and 6 Mg at 3.02 Å", "Mg2": "8 Rh at 2.60 to 2.70 Å and 3 Mg at 3.02 Å", "Rh1": "5 Mg (1 at 2.61, 3 at 2.70 and 1 at 2.73 Å), 3 Ge at 2.62 Å and 6 Rh (3 at 2.96 and 3 at 3.04 Å)", "Rh2": "1 Ge at 2.53 Å, 7 Mg (3 at 2.60, 1 at 2.68 and 3 at 2.69 Å) and 3 Rh at 3.04 Å", "Ge": "8 Rh (2 at 2.53 and 6 at 2.62 Å) [cube]"}, "shortest_distances_of_other_pairs_Å": {"Mg–Ge": 3.09}, "lowest_mixture_of_other_formulas": [{"formula": "Mg5Rh6Ge", "space_group": "Immm", "share_of_atoms": 0.5, "formation_energy_eV_per_atom": -0.583, "structure_is_from": "Alexandria"}, {"formula": "Mg2Rh3Ge", "space_group": "P-3m1", "share_of_atoms": 0.5, "formation_energy_eV_per_atom": -0.659, "structure_is_from": "OQMD"}], "energy_above_that_mixture_meV_per_atom": -5}, "notes_on_the_results": {"notes": ["Another structure of this formula, one from OQMD in space group P4/mmm, is level with the crystal, and has nearly the same volume.", "The relaxed crystal is itself among the listed phases, one built by analogy with a form of Mg₃Rh₄Sb.", "No lower state came from starting with parallel spins.", "Its electrons could fill whole bands, but these overlap the next by at least 1.89 eV."]}, "run_times": {"relaxation_and_ground_state": ["The learned potential PET-MAD, first guess at the structure, which DFT may not use (8 atoms): 18 s on 4 vCPUs (Intel Xeon).", "r²SCAN single point, 5 runs (8 atoms): from 7 s (256 k-points, light settings) to 19 s (256 k-points, spin-polarised, light settings) on 4 vCPUs (Intel Xeon), summing to 67 s.", "r²SCAN relaxation (8 atoms, 392 k-points, 4 steps): 12 s on 16 vCPUs (Intel Xeon).", "r²SCAN single point with band energies (8 atoms, 500 k-points, bands at 213 k-points): 10 s on 16 vCPUs (Intel Xeon).", "Together these used 12 vCPU-minutes."]}}